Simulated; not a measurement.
{"formula": "Ir2ZrIn", "space_group": "I4/mmm", "property": "Bader charges", "method": {"name": "r²SCAN, with Bader's analysis of the density", "program": "our DFT code", "known_error": "In our tests on over 100 crystals, our DFT code's and VASP's mean charges of an element differed by 0.01 e in the median, and by about 0.3 e at most, in perchlorates, where our DFT code's match a calculation with all the electrons."}, "notes": ["A Bader charge is not an oxidation state: in a salt it's usually smaller, and in an alloy it also counts how the atoms share the space.", "Our own script averages the atoms' charges, and gives any maximum of the density on a bond between two like atoms of a non-metal or metalloid to those atoms.", "Electrons between the atoms, as in an electride, count as an atom's unless the density has a maximum there.", "The values leave out spin–orbit coupling."], "values": {"mean_charges_e": {"Ir": -1.22, "Zr": 1.79, "In": 0.65}, "mean_basin_volumes_Å3": {"Ir": 20.9, "Zr": 12.1, "In": 14.6}}, "structure": {"cell": {"a": 4.329, "c": 7.295}, "sites": [["Ir", "4d", 0, 0.5, 0.25], ["Zr", "2a", 0, 0, 0], ["In", "2b", 0, 0, 0.5]], "relaxed_in": "r²SCAN", "starting_structure": "a calculated one from the Alexandria database"}, "ground_state": {"method": "r²SCAN", "program": "our DFT code", "energy_above_hull_meV_per_atom": 0, "magnetic_order": "none"}, "notes_on_the_results": {"notes": ["The remaining notes are on the crystal's structure and ground state.", "The crystal's relaxation began in space group Fm-3m with 4 atoms in the primitive cell, and didn't keep that symmetry."]}, "run_times": {"this_property": ["Our DFT code, r²SCAN single point with Bader charges (4 atoms, 15×15×15 k-mesh): 52 s on 4 vCPUs (Intel Xeon)."]}}